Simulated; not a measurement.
{"reaction": "RhCl3 + NH3 → RhCl2(NH2) + HCl", "what": "Exchange of Cl in rhodium trichloride with NH3, in the gas", "ligands": {"NH2": "amido"}, "about": "Each species is calculated as one uncharged molecule in vacuum, in its lowest form found, whatever its form in a real solid, liquid or vapour. Molecules are chosen to fill series, and some have never been made.", "series": ["Exchange of Cl in MCl3 with NH3, in the gas", "Exchange of X in RhX3 with NH3, in the gas", "Exchange of Cl in RhCl3 with a co-reactant, in the gas"], "method": {"program": "The DFT code, in Gaussian basis sets, with all electrons and scalar relativity (X2C).", "structures": "Shapes, conformers and spins were searched with the learned potential OrbMol-v2. The lowest few of each spin were then relaxed in PBE0-D3(BJ), which also gave the harmonic vibrations. That used x2c-TZVPPall on C and H, and the energies' basis on other atoms.", "energies": "Single points on those structures, each with a search for lower electronic states, in x2c-TZVPPall (quadruple zeta from K on) with added diffuse functions, and with no counterpoise correction. Open shells are unrestricted, and so is a singlet where that lowers it. Each species has the spin that is lowest in ωB97M-V, which is the main method. ωB97M(2) is a double hybrid. Its second-order term can fail badly for a partly filled d shell, above all in the first row.", "CCSD(T)": "On restricted Hartree–Fock orbitals, in x2c-TZVPPall, plus MP2's change on going to x2c-QZVPPall with added diffuse functions. Hf to Hg instead have cc-pwCVTZ-PP and cc-pwCVQZ-PP, with core potentials. The valence is correlated, with any shells just under it, and the rest is frozen. It isn't extrapolated to a complete basis.", "thermal_terms": "An ideal gas at 1 bar, of rigid rotors with PBE0-D3(BJ)'s unscaled harmonic vibrations. The entropy of modes under about 100 cm⁻¹ is damped by Grimme's formula. Only one conformer counts, so entropies and free energies of floppy molecules are rough. All the methods share these terms, and the spin–orbit shift.", "charges_and_bond_orders": "Intrinsic charges and spin populations come from the DFT code's own form of intrinsic atomic orbitals, and bond orders are Wiberg–Mayer indices in similar orbitals.", "spin_orbit_coupling": "Its shift is that of self-consistent two-component PBE0, in a triple-zeta basis with spin–orbit core potentials on heavy atoms. A light degenerate radical has its first-order lowering instead, and a free F, Cl or Br atom has its hydride's shift plus that lowering (an atom's from the DFT code's built-in PBE atom)."}, "check_against_measurements": "This reaction counts as unchecked, as the check had too few cases like it. On 30 measured exchange enthalpies (nearly all the mean, per ligand, of replacing all of a centre's halides, methyls or hydrides with HF or water), ωB97M-V is off by a mean of 5 kJ/mol (11%), and passes the marks that were set beforehand.", "check_of_the_search": "Of 139 random reactions that were searched again, with 2.5 times the effort and other random starts, 0 of 263 species and 2 of 32 saddles came out over 4 kJ/mol lower. The largest fall in a barrier was 41 kJ/mol (13%). The reaction enthalpies moved by a mean of 0.1 kJ/mol (0.04%). That leaves out 1 whose repeat hadn't ended.", "doubts": ["Some of these results are doubtful; see the notes after them."], "products_less_reactants": {"enthalpy_at_298_K_kJ_per_mol": {"ωB97M-V": 8.9, "PBE0-D3(BJ)": 1.6, "r²SCAN-D4": 2.0, "ωB97M(2)": -0.8, "CCSD(T)": -10.5}, "agreement": "The 5 values disagree on its sign. They span 19 kJ/mol, or 217% of ωB97M-V's.", "its_parts_kJ_per_mol": {"ωB97M-V electronic energy": 15.4, "spin–orbit shift": 1.8, "PBE0-D3(BJ) zero-point energy": -7.3, "heating to 298 K": -1.0}, "PBE0-D3(BJ)_entropy_at_298_K_J_per_mol_K": -7, "ωB97M-V_Gibbs_energy_at_1_bar_kJ_per_mol": {"298 K": 11, "500 K": 11, "700 K": 11}, "D3(BJ)_dispersion's_part_of_PBE0's_value_kJ_per_mol": 0.8}, "barrier": {"path": "One step, in the reactant's spin, in which one molecule of the co-reactant binds to the centre, and passes a hydrogen to the leaving ligand's donor atom. No other mechanism was searched, and one may be faster. Any complex of the two reactants isn't calculated here. Where a Lewis acid meets a base such as NH3 or H2O, the barrier from their complex can be higher by 100 kJ/mol or more.", "no_result": "In 48 tries the learned potential OrbMol-v2 found no saddle point that joins these reactants and products. That doesn't show that there is none."}, "species": [{"species": "RhCl3", "name": "rhodium trichloride", "formula": "Cl3Rh", "spin": "singlet", "spins_tried": ["singlet", "triplet", "quintet"], "electronic_energies_of_other_low_spins_over_this_one_kJ_per_mol": {"triplet": {"ωB97M-V": 3.2, "PBE0-D3(BJ)": -13.1, "r²SCAN-D4": -21.0, "ωB97M(2)": 4.9}, "quintet": {"ωB97M-V": 36.2, "PBE0-D3(BJ)": 15.6, "r²SCAN-D4": -0.6, "ωB97M(2)": 41.7}}, "starts_relaxed": {"by the learned potential": 54, "by DFT, until clearly higher": 15}, "in_PBE0-D3(BJ)": {"bonds_to_the_centre": [{"ligand": "Cl", "count": 3, "distances_Å": {"Rh–Cl": 2.152}, "bond_order": 0.91, "relaxed_force_constant_N_per_m": 282, "ligand's_intrinsic_charge_e": -0.25}], "angles_degrees": {"Cl–Rh–Cl": [109]}, "centre's_charge_e": {"intrinsic": 0.76, "Bader": 0.91}, "dipole_moment_D": 1.58, "highest_filled_level_eV": -8.13, "orbital_gap_eV": 3.37, "zero_point_energy_kJ_per_mol": 9.2, "entropy_at_298_K_J_per_mol_K": 338, "strongest_harmonic_infrared_bands_[cm⁻¹,km/mol]": [[408, 7], [436, 87]], "atoms_Å": "Rh 0.000 0.000 0.000; Cl 0.479 -2.074 -0.318; Cl -2.028 0.350 -0.629; Cl 1.318 1.209 -1.196"}}, {"species": "NH3", "name": "ammonia", "formula": "H3N", "smiles": "N", "spin": "singlet"}, {"species": "RhCl2(NH2)", "name": "amidodichlororhodium", "formula": "H2Cl2NRh", "spin": "singlet", "spins_tried": ["singlet", "triplet", "quintet"], "electronic_energies_of_other_low_spins_over_this_one_kJ_per_mol": {"triplet": {"ωB97M-V": 1.1, "PBE0-D3(BJ)": 4.4, "r²SCAN-D4": 3.3, "ωB97M(2)": 13.0}}, "starts_relaxed": {"by the learned potential": 78, "by DFT, until clearly higher": 17}, "in_PBE0-D3(BJ)": {"bonds_to_the_centre": [{"ligand": "Cl", "count": 2, "distances_Å": {"Rh–Cl": 2.17}, "bond_order": 0.79, "relaxed_force_constant_N_per_m": 257, "ligand's_intrinsic_charge_e": -0.35}, {"ligand": "NH2", "count": 1, "distances_Å": {"Rh–N": 1.768}, "bond_order": 1.2, "relaxed_force_constant_N_per_m": 519, "ligand's_intrinsic_charge_e": -0.02}], "angles_degrees": {"Cl–Rh–Cl": [123], "Cl–Rh–N": [118]}, "centre's_charge_e": {"intrinsic": 0.71, "Bader": 0.9}, "dipole_moment_D": 4.29, "highest_filled_level_eV": -7.21, "orbital_gap_eV": 3.48, "zero_point_energy_kJ_per_mol": 74.6, "entropy_at_298_K_J_per_mol_K": 336, "strongest_harmonic_infrared_bands_[cm⁻¹,km/mol]": [[430, 63], [552, 154], [799, 60], [3502, 96], [3634, 51]], "atoms_Å": "Rh 0.000 0.000 0.000; Cl -1.992 0.448 -0.736; Cl 0.655 0.480 2.012; N 1.142 -0.794 -1.091; H 1.762 -0.267 -1.695; H 1.216 -1.803 -1.150"}}, {"species": "HCl", "name": "hydrogen chloride", "formula": "HCl", "smiles": "Cl", "spin": "singlet"}], "notes_on_the_results": {"doubts": ["The methods disagree on the spin of RhCl3: the triplet is lower in PBE0-D3(BJ) and r²SCAN-D4. Every value is for the singlet.", "In ωB97M-V the triplet of RhCl2(NH2) is only 1 kJ/mol higher, which is too little to be sure of its spin."]}, "run_times": ["search over shapes, conformers and spins, with the learned potential OrbMol-v2, 4 runs (2 to 6 atoms): 9 to 74 s each on 4 vCPUs (AMD EPYC).", "PBE0-D3(BJ) relaxations and vibrations, in the DFT code, 4 runs (2 to 6 atoms): 4 to 2,727 s each on 4 vCPUs (AMD EPYC).", "single points in four functionals, with PBE0's charges and bond orders, in the DFT code, 7 runs (2 to 6 atoms): 8 to 221 s each on 4 vCPUs (AMD EPYC).", "PBE0 single points without and with spin–orbit coupling, in the DFT code, 4 runs (2 to 6 atoms): 3 to 25 s each on 4 vCPUs (AMD EPYC).", "CCSD(T) in a triple-zeta basis, and MP2 in a quadruple-zeta one, in the DFT code, 2 runs (4 to 6 atoms): 38 s each on 8 vCPUs (AMD EPYC).", "CCSD(T) in a triple-zeta basis, and MP2 in a quadruple-zeta one, in the DFT code, 2 runs (2 to 4 atoms): 3 s each on 4 vCPUs (AMD EPYC).", "search for the saddle point, with the learned potential OrbMol-v2 (8 atoms): 185 s on 4 vCPUs (AMD EPYC)."]}